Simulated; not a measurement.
{"material": "Er₃Si₅ on InAs(110)", "family": "semiconductors under one contact", "design": {"semiconductor": "InAs", "face": "(110)", "contact": "Er3Si5"}, "name": "Er₃Si₅ on InAs(110)", "semiconductor": "InAs", "semiconductor_face": "(110)", "contact": "Er3Si5", "contact_structure": "AlB₂ type with ordered vacancies", "contact_space_group": "P-62m", "spin": "none, so any magnetic order is left out", "terminating_element": null, "segregated_element": null, "method": "Periodic cells of alternating semiconductor and contact, each with two interfaces and its own orientation of the contact, which takes the strain. The learned potential PET-MAD chose each cell's endings and arrangement. Our DFT code then relaxed all but the semiconductor's middle in r²SCAN (PAW, 480 eV). A barrier joins r²SCAN's Fermi level to the bulk's HSE06 band edges through the electrostatic potential in that middle, with spin–orbit coupling in the valence edge. It and the interface energy are means of the cell's two interfaces. The interface energy is against the bulk semiconductor and the strained contact, whose strain energy is the learned potential's, at the chemical potentials given, which are in the middle of any range that is left free, and against the pure element for any added atoms. That with no reservoir has each cell at the potentials that favour it least, of those that the two crystals allow. A relaxation has settled once its forces are under 0.12 eV/Å and the next step promises under 0.03 eV, or once they are under 0.35 eV/Å and two steps have gained under 0.03 eV.", "check_against_measurements": {"summary": "The calculated electron barriers were compared with 84 published values, for cleanly laid metals and a few silicides on 16 semiconductors, and their difference between two semiconductors under one contact was 0.42 eV off (root mean square), or 0.38 eV without two partly finished cases. Diamond, SiC, GaN and ZnO were then set aside, as their barriers had been 0.6 to 1.2 eV off in separate checks of changing the contact, and on the other eleven it was 0.30 eV off, against 0.58 eV for predicting none, with barriers that were 0.16 eV too low on average, and nearly 0.4 eV on ZnS, ZnTe and CdTe. The difference between two contacts on one III–V crystal was worse than predicting none, and so was that between two nitrides or other such compounds on Si or Ge. On Ge, counting a later comparison, six of the seven contacts that were calculated under 0.35 eV measure 0.49 to 0.60. The ordered alloys, InAs, GaSb, AlSb, AlP, BP, BAs, BeTe, CdSe, the polar faces of CdS, compound contacts on any of these but Si and Ge, hole barriers, interface energies and the effect of changing the face are unchecked.", "properties": {"electron barrier": {"bar": "missed, with an error in a change of 0.42 eV, against a bar of 0.40 and 1.50 for predicting no change, once two partly finished cases are counted", "least_change_taken_as_resolved": "0.45 eV"}}, "failed": {"a barrier's change between two contacts on one III–V crystal": "an error in a change of 0.22 eV, against a bar of 0.40 and 0.17 for predicting no change", "a barrier's change between two nitrides or other such compounds on Si or Ge": "an error in a change of 0.36 eV, against a bar of 0.40 and 0.26 for predicting no change"}}, "known_limit": "Where our DFT code holds a lanthanide's 4f shell in the core, it uses pslibrary's PAW files with an added f projector. That projector was set by agreement with VASP, so a repeat in VASP isn't wholly independent.", "notes": ["arsenic's chemical potential is against its layers as r²SCAN relaxed them, which lie much further apart than in grey arsenic", "the 4f electrons of Er are held in the core, as for a trivalent atom", "every interface is clean and at 0 K; the search lets the outer 3 to 4 Å of each crystal mix, which for a reactive metal can take up most or all of the contact, as that may be only 11 Å thick", "the search is short and can miss the lowest arrangement, and the barriers have no image lowering or band bending", "the k-mesh is shifted to leave out the zone's centre, so states at a band's very edge aren't sampled; a negative barrier means that the Fermi level lies in the band, and its size is rough", "VASP supplied the band edges' small steps from the k-mesh to the true extrema, and the spin–orbit shift", "the learned potential was given Y in place of Er"], "caution": "Some of these results are doubtful; see the notes after them.", "electron_barrier_eV": -0.56, "hole_barrier_eV": 0.81, "hse06_band_gap_eV": 0.25, "interface_energy_J_per_m2": -0.23, "interface_energy_with_no_reservoir_J_per_m2": 0.51, "values_are": "means over the cells", "cells_without_a_result": 0, "barrier_standard_error_eV": 0.13, "barrier_standard_error_is": "from the difference between a cell's two interfaces", "chemical_potentials_against_the_elements_eV": {"In": -0.39, "As": -0.39, "Er": -0.93, "Si": -0.56}, "cells": [{"contact_face": "(10-10)", "contact_strains_percent": [4.9, -6.4], "area_angstrom2": 52.8, "formula": "As25Er15In23Si18", "electron_barrier_eV": -0.65, "hole_barrier_eV": 0.9, "interface_energy_J_per_m2": -0.37, "rough_electron_barriers_at_the_semiconductors_upper_and_lower_faces_from_the_field_in_its_middle_eV": [-0.57, -0.73], "k_mesh": [4, 4, 1], "largest_force_eV_per_angstrom": 0.052, "relaxation_settled": true, "thickest_mixed_layer_angstrom": 0.4, "contact_atoms": 33, "contact_atoms_over_3.6_angstrom_from_the_semiconductors": 18, "structure_from_the_learned_potential": {"lattice_angstrom": [[4.319, 6.108, 0.0], [-4.319, 6.108, 0.0], [0.207, -0.054, 38.018]], "species": ["Er", "Er", "Si", "Si", "Si", "Si", "Er", "Er", "In", "As", "As", "As", "As", "In", "In", "In", "In", "As", "As", "In", "As", "In", "As", "In", "As", "In", "As", "In", "As", "In", "As", "In", "As", "In", "As", "In", "As", "In", "As", "In", "As", "In", "As", "In", "As", "As", "In", "As", "In", "In", "As", "In", "As", "As", "Er", "As", "In", "Er", "Er", "Si", "Si", "Si", "Si", "Er", "Er", "Er", "Er", "Si", "Si", "Si", "Si", "Er", "Er", "Si", "Si", "Si", "Si", "Si", "Si", "Er", "Er"], "cartesian_positions_angstrom": [[-2.138, 7.78, -14.5], [2.152, 7.78, -14.503], [0.007, 11.976, -14.232], [0.007, 5.897, -14.196], [0.007, 3.583, -14.101], [0.008, 9.669, -14.027], [-2.107, 4.709, -12.318], [2.123, 4.707, -12.315], [0.011, 1.333, -11.834], [1.783, 7.65, -11.645], [-1.762, 7.65, -11.638], [0.008, 4.585, -9.971], [0.009, 10.817, -9.955], [-2.102, 9.145, -9.464], [2.117, 9.142, -9.469], [0.006, 5.984, -7.669], [0.005, 12.152, -7.622], [-2.132, 7.533, -7.463], [2.145, 7.534, -7.464], [-2.16, 9.162, -5.399], [0.0, 10.689, -5.399], [-2.16, 3.054, -5.399], [0.0, 4.581, -5.399], [-4.319, 6.108, -3.239], [-2.16, 7.635, -3.239], [0.0, 6.108, -3.239], [2.16, 7.635, -3.239], [2.16, 3.054, -1.08], [0.0, 10.689, -1.08], [-2.16, 3.054, -1.08], [0.0, 4.581, -1.08], [-4.319, 6.108, 1.08], [-2.16, 7.635, 1.08], [0.0, 6.108, 1.08], [2.16, 7.635, 1.08], [-2.16, 9.162, 3.239], [0.0, 10.689, 3.239], [-2.16, 3.054, 3.239], [0.0, 4.581, 3.239], [-4.319, 6.108, 5.399], [-2.16, 7.635, 5.399], [0.0, 6.108, 5.399], [2.16, 7.635, 5.399], [-2.153, 3.129, 7.423], [-0.033, 10.665, 7.554], [0.016, 4.591, 7.587], [-2.186, 9.084, 7.668], [2.159, 7.563, 9.456], [-4.181, 6.172, 9.598], [-0.087, 6.114, 9.754], [-2.14, 7.794, 10.042], [-2.196, 3.293, 11.245], [0.13, 4.574, 11.999], [0.255, 11.096, 12.052], [0.671, 1.708, 12.726], [2.222, 7.718, 13.354], [-0.388, 7.35, 13.458], [2.393, 4.841, 13.966], [-1.975, 4.584, 14.139], [0.275, 3.464, 15.654], [0.164, 9.656, 15.789], [-4.094, 5.897, 15.816], [0.212, 5.803, 15.891], [2.351, 7.739, 16.205], [-1.931, 7.712, 16.231], [-1.964, 4.666, 17.798], [2.386, 4.68, 17.779], [0.202, 8.822, 18.02], [0.224, 2.733, 17.964], [0.208, 6.495, 18.24], [0.22, 0.42, 18.194], [2.372, 7.831, 19.839], [-1.948, 7.832, 19.848], [0.211, 10.407, 19.86], [0.221, 4.29, 19.841], [0.216, 6.518, 21.458], [0.215, 0.394, 21.437], [0.213, 8.841, 21.716], [0.214, 2.703, 21.68], [2.364, 4.671, 21.927], [-1.935, 4.669, 21.923]]}, "structure_relaxed_in_r2scan": {"lattice_angstrom": [[4.319, 6.108, 0.0], [-4.319, 6.108, 0.0], [0.208, -0.024, 37.854]], "species": ["Er", "Er", "Si", "Si", "Si", "Si", "Er", "Er", "In", "As", "As", "As", "As", "In", "In", "In", "In", "As", "As", "In", "As", "In", "As", "In", "As", "In", "As", "In", "As", "In", "As", "In", "As", "In", "As", "In", "As", "In", "As", "In", "As", "In", "As", "In", "As", "As", "In", "As", "In", "In", "As", "In", "As", "As", "Er", "As", "In", "Er", "Er", "Si", "Si", "Si", "Si", "Er", "Er", "Er", "Er", "Si", "Si", "Si", "Si", "Er", "Er", "Si", "Si", "Si", "Si", "Si", "Si", "Er", "Er"], "cartesian_positions_angstrom": [[-2.148, 7.77, -14.519], [2.171, 7.768, -14.522], [0.015, 11.962, -14.194], [0.013, 5.9, -14.196], [0.012, 3.581, -14.07], [0.008, 9.658, -14.019], [-2.057, 4.709, -12.369], [2.081, 4.703, -12.362], [0.008, 0.966, -11.64], [1.836, 7.678, -11.665], [-1.818, 7.672, -11.659], [0.009, 4.65, -9.992], [0.005, 10.799, -9.916], [-2.173, 9.159, -9.511], [2.187, 9.163, -9.515], [0.005, 6.006, -7.684], [0.002, 12.165, -7.624], [-2.138, 7.565, -7.475], [2.145, 7.569, -7.478], [-2.16, 9.162, -5.399], [0.0, 10.689, -5.399], [-2.16, 3.054, -5.399], [0.0, 4.581, -5.399], [-4.319, 6.108, -3.239], [-2.16, 7.635, -3.239], [0.0, 6.108, -3.239], [2.16, 7.635, -3.239], [2.16, 3.054, -1.08], [0.0, 10.689, -1.08], [-2.16, 3.054, -1.08], [0.0, 4.581, -1.08], [-4.319, 6.108, 1.08], [-2.16, 7.635, 1.08], [0.0, 6.108, 1.08], [2.16, 7.635, 1.08], [-2.16, 9.162, 3.239], [0.0, 10.689, 3.239], [-2.16, 3.054, 3.239], [0.0, 4.581, 3.239], [-4.319, 6.108, 5.399], [-2.16, 7.635, 5.399], [0.0, 6.108, 5.399], [2.16, 7.635, 5.399], [-2.157, 3.125, 7.452], [-0.031, 10.687, 7.565], [0.025, 4.59, 7.582], [-2.17, 9.072, 7.713], [2.149, 7.572, 9.476], [-4.195, 6.172, 9.673], [-0.092, 6.097, 9.788], [-2.146, 7.796, 10.085], [-2.171, 3.302, 11.286], [0.157, 4.562, 12.029], [0.239, 11.108, 12.09], [0.589, 1.706, 12.919], [2.154, 7.696, 13.346], [-0.497, 7.346, 13.346], [2.424, 4.814, 14.022], [-1.968, 4.6, 14.153], [0.295, 3.424, 15.604], [0.183, 9.678, 15.756], [-4.072, 5.952, 15.764], [0.212, 5.784, 15.864], [2.331, 7.732, 16.177], [-1.88, 7.715, 16.195], [-1.961, 4.652, 17.7], [2.394, 4.676, 17.688], [0.211, 8.818, 17.942], [0.225, 2.731, 17.875], [0.208, 6.486, 18.212], [0.234, 0.408, 18.174], [2.375, 7.887, 19.733], [-1.936, 7.882, 19.746], [0.216, 10.377, 19.757], [0.219, 4.276, 19.726], [0.222, 6.504, 21.292], [0.22, 0.403, 21.281], [0.218, 8.833, 21.603], [0.222, 2.714, 21.571], [2.383, 4.673, 21.872], [-1.945, 4.665, 21.865]]}}, {"contact_face": "(10-10)", "contact_strains_percent": [4.9, -6.4], "area_angstrom2": 52.8, "formula": "As24Er19In22Si24", "electron_barrier_eV": -0.48, "hole_barrier_eV": 0.73, "interface_energy_J_per_m2": -0.08, "rough_electron_barriers_at_the_semiconductors_upper_and_lower_faces_from_the_field_in_its_middle_eV": [-0.73, -0.22], "k_mesh": [4, 4, 1], "largest_force_eV_per_angstrom": 0.097, "relaxation_settled": true, "thickest_mixed_layer_angstrom": 2.3, "contact_atoms": 43, "contact_atoms_over_3.6_angstrom_from_the_semiconductors": 31, "structure_from_the_learned_potential": {"lattice_angstrom": [[4.319, 6.108, 0.0], [-4.319, 6.108, 0.0], [0.717, -3.345, 40.657]], "species": ["Si", "Si", "Si", "Er", "Si", "Er", "Er", "As", "Er", "As", "In", "As", "Er", "As", "In", "In", "As", "As", "In", "In", "In", "As", "In", "As", "In", "As", "In", "As", "In", "As", "In", "As", "In", "As", "In", "As", "In", "As", "In", "As", "In", "As", "In", "As", "As", "As", "In", "In", "In", "In", "As", "As", "As", "As", "In", "Er", "Er", "Si", "Si", "Si", "Si", "Er", "Er", "Er", "Er", "Si", "Si", "Si", "Si", "Er", "Er", "Si", "Si", "Si", "Si", "Si", "Si", "Er", "Er", "Er", "Er", "Si", "Si", "Si", "Si", "Er", "Er", "Si", "Si"], "cartesian_positions_angstrom": [[-2.869, 6.269, -15.362], [1.439, 6.16, -14.829], [1.406, 10.07, -15.02], [-0.695, 8.076, -14.747], [1.378, 3.855, -14.674], [-0.752, 1.909, -14.643], [-0.669, 5.214, -12.94], [1.67, 9.347, -12.844], [-0.901, 10.823, -12.71], [-1.368, 7.834, -11.849], [0.27, 1.247, -11.329], [1.243, 5.12, -10.897], [1.306, 7.899, -10.487], [0.644, 10.862, -9.862], [-1.654, 9.402, -9.618], [-0.828, 3.827, -9.326], [2.08, 7.619, -7.684], [-2.172, 7.735, -7.623], [4.273, 6.1, -7.612], [-0.086, 6.01, -7.581], [-2.16, 9.162, -5.399], [0.0, 10.689, -5.399], [-2.16, 3.054, -5.399], [0.0, 4.581, -5.399], [-4.319, 6.108, -3.239], [-2.16, 7.635, -3.239], [0.0, 6.108, -3.239], [2.16, 7.635, -3.239], [2.16, 3.054, -1.08], [0.0, 10.689, -1.08], [-2.16, 3.054, -1.08], [0.0, 4.581, -1.08], [-4.319, 6.108, 1.08], [-2.16, 7.635, 1.08], [0.0, 6.108, 1.08], [2.16, 7.635, 1.08], [-2.16, 9.162, 3.239], [0.0, 10.689, 3.239], [-2.16, 3.054, 3.239], [0.0, 4.581, 3.239], [-4.319, 6.108, 5.399], [-2.16, 7.635, 5.399], [0.0, 6.108, 5.399], [2.16, 7.635, 5.399], [0.017, 10.594, 7.467], [-0.025, 4.485, 7.467], [-2.164, 9.104, 7.623], [2.154, 9.043, 7.669], [-0.062, 6.102, 9.463], [-4.273, 6.105, 9.463], [-2.165, 7.768, 9.952], [2.154, 7.641, 9.969], [0.38, 10.72, 11.643], [-0.393, 4.614, 11.646], [2.153, 4.477, 11.855], [-0.037, 1.646, 12.322], [0.017, 7.751, 12.324], [2.152, 8.943, 14.06], [-2.165, 8.902, 14.143], [-2.169, 6.599, 14.169], [2.151, 6.629, 14.238], [-0.02, 4.748, 14.513], [0.003, 10.856, 14.512], [-0.01, 7.794, 16.105], [-0.001, 1.687, 16.106], [-2.166, 3.633, 16.3], [2.152, 3.665, 16.35], [-2.163, 5.953, 16.557], [2.158, 5.97, 16.612], [0.008, 10.729, 18.185], [-0.02, 4.623, 18.188], [2.158, 8.249, 18.186], [-2.16, 8.185, 18.182], [-2.164, 5.943, 19.716], [2.156, 5.969, 19.782], [-2.163, 3.621, 20.109], [2.153, 3.646, 20.048], [-0.003, 1.692, 20.23], [-0.008, 7.799, 20.233], [0.023, 10.837, 21.896], [-0.031, 4.732, 21.918], [-2.164, 6.694, 22.006], [2.153, 6.685, 22.128], [-2.164, 8.998, 22.318], [2.153, 9.029, 22.673], [0.102, 1.543, 23.966], [-0.134, 7.671, 24.002], [-2.183, 5.305, 23.966], [2.19, 4.96, 23.937]]}, "structure_relaxed_in_r2scan": {"lattice_angstrom": [[4.319, 6.108, 0.0], [-4.319, 6.108, 0.0], [0.673, -3.441, 40.384]], "species": ["Si", "Si", "Si", "Er", "Si", "Er", "Er", "As", "Er", "As", "In", "As", "Er", "As", "In", "In", "As", "As", "In", "In", "In", "As", "In", "As", "In", "As", "In", "As", "In", "As", "In", "As", "In", "As", "In", "As", "In", "As", "In", "As", "In", "As", "In", "As", "As", "As", "In", "In", "In", "In", "As", "As", "As", "As", "In", "Er", "Er", "Si", "Si", "Si", "Si", "Er", "Er", "Er", "Er", "Si", "Si", "Si", "Si", "Er", "Er", "Si", "Si", "Si", "Si", "Si", "Si", "Er", "Er", "Er", "Er", "Si", "Si", "Si", "Si", "Er", "Er", "Si", "Si"], "cartesian_positions_angstrom": [[-2.826, 6.367, -15.284], [1.486, 6.169, -14.836], [1.43, 10.176, -14.849], [-0.627, 8.128, -14.66], [1.414, 3.859, -14.494], [-0.745, 1.965, -14.631], [-0.604, 5.242, -12.934], [1.791, 9.359, -12.719], [-0.803, 10.851, -12.633], [-1.303, 7.804, -11.806], [0.273, 1.385, -11.406], [1.296, 5.127, -10.908], [1.275, 7.86, -10.448], [0.648, 10.844, -9.832], [-1.625, 9.402, -9.6], [-0.836, 3.752, -9.377], [2.041, 7.608, -7.666], [-2.2, 7.734, -7.608], [4.248, 6.101, -7.632], [-0.131, 5.95, -7.649], [-2.16, 9.162, -5.399], [0.0, 10.689, -5.399], [-2.16, 3.054, -5.399], [0.0, 4.581, -5.399], [-4.319, 6.108, -3.239], [-2.16, 7.635, -3.239], [0.0, 6.108, -3.239], [2.16, 7.635, -3.239], [2.16, 3.054, -1.08], [0.0, 10.689, -1.08], [-2.16, 3.054, -1.08], [0.0, 4.581, -1.08], [-4.319, 6.108, 1.08], [-2.16, 7.635, 1.08], [0.0, 6.108, 1.08], [2.16, 7.635, 1.08], [-2.16, 9.162, 3.239], [0.0, 10.689, 3.239], [-2.16, 3.054, 3.239], [0.0, 4.581, 3.239], [-4.319, 6.108, 5.399], [-2.16, 7.635, 5.399], [0.0, 6.108, 5.399], [2.16, 7.635, 5.399], [0.018, 10.622, 7.487], [-0.022, 4.514, 7.487], [-2.162, 9.109, 7.632], [2.157, 9.053, 7.694], [0.011, 6.1, 9.529], [-4.339, 6.1, 9.529], [-2.164, 7.747, 9.944], [2.155, 7.694, 10.015], [0.337, 10.722, 11.681], [-0.348, 4.613, 11.681], [2.154, 4.063, 11.633], [-0.082, 1.601, 12.407], [0.07, 7.707, 12.407], [2.154, 8.913, 14.102], [-2.167, 8.862, 14.123], [-2.165, 6.552, 14.192], [2.154, 6.58, 14.24], [-0.011, 4.735, 14.537], [-0.004, 10.843, 14.537], [-0.009, 7.802, 16.033], [-0.004, 1.696, 16.037], [-2.166, 3.666, 16.285], [2.151, 3.678, 16.299], [-2.165, 5.97, 16.609], [2.154, 5.974, 16.65], [0.004, 10.663, 18.141], [-0.016, 4.562, 18.144], [2.15, 8.3, 18.14], [-2.165, 8.258, 18.147], [-2.164, 5.941, 19.601], [2.152, 5.978, 19.632], [-2.162, 3.622, 20.09], [2.152, 3.66, 20.039], [-0.008, 1.714, 20.188], [-0.001, 7.824, 20.197], [0.021, 10.866, 21.76], [-0.028, 4.762, 21.774], [-2.164, 6.712, 21.872], [2.156, 6.711, 21.947], [-2.172, 9.032, 22.314], [2.154, 9.032, 22.479], [0.071, 1.467, 23.834], [-0.106, 7.6, 23.869], [-2.176, 5.332, 23.813], [2.174, 5.092, 23.752]]}}], "notes_on_the_results": {"notes": ["at electron barriers under 0.11 eV the Fermi level is inside r²SCAN's own conduction band, whose electrons may hold the barrier up", "in 1 of its 2 cells the two crystals have mixed, so the interface isn't abrupt: the barrier there is that of the mixed layer found, and not of the contact's own crystal and face, and the interface energy includes the heat of that reaction, as far as this thin cell and short search let it go", "the search could add or remove atoms at the chemical potentials given, as if from a reservoir, and the interface energy includes what that gained; had the two crystals been their only source, with pure elements left over, the same cells would give 0.51 J/m², or less if those elements reacted in turn"]}, "run_times": ["structure search with the learned potential PET-MAD, 3 runs (81 to 128 atoms): 475 to 661 s each on 16 vCPUs (AMD EPYC).", "r²SCAN relaxation in our DFT code, 2 runs (81 to 89 atoms): 268 to 334 s each on 16 vCPUs (Intel Xeon).", "r²SCAN single point in our DFT code (81 atoms): 414 s on 16 vCPUs (Intel Xeon).", "r²SCAN single point in our DFT code (89 atoms): 129 s on 16 vCPUs (Intel Xeon)."]}